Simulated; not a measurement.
{"formula": "Sc4Ni3C5", "space_group": "C2/m", "property": "plasma frequency and Fermi velocity", "method": {"name": "r²SCAN", "program": "The DFT code and BoltzTraP2 26.3.1", "known_error": "In our tests on 28 metals, its plasma frequencies missed the measured ones by 13% in the median and were mostly too high, most of all in the magnets Fe and FeSn, at 1.7 and 2.6 times the measured."}, "notes": ["BoltzTraP2 interpolated the bands from 2886 irreducible k-points. The sums over the Fermi surface are at 300 K, without spin–orbit coupling. The plasma frequency is Drude's, unscreened. All electrons are taken to have one mean free path λ, which isn't calculated. Correlations that make electrons heavier are left out."], "structure": {"cell": {"a": 10.807, "b": 3.515, "c": 8.903, "beta": 117.12}, "sites": [["Sc", "4i", 0.107, 0, 0.4159], ["Sc", "4i", 0.2586, 0, 0.8238], ["Ni", "2a", 0, 0, 0], ["Ni", "4i", 0.4465, 0, 0.167], ["C", "2b", 0, 0.5, 0], ["C", "4i", 0.2914, 0, 0.3803], ["C", "4i", 0.3941, 0, 0.3334]], "relaxed_in": "r²SCAN", "starting_structure": "a calculated one from the Alexandria database"}, "values": {"plasma_frequency_eV": 2.26, "rms_fermi_velocity_1e5_m_per_s": 2.62, "resistivity_times_mean_free_path_1e-16_ohm_m2": 26.8, "lowest_plasma_frequency_eV": 1.65, "highest_plasma_frequency_eV": 2.8, "resistivity_times_mean_free_path_along_best_axis_1e-16_ohm_m2": 19.6, "resistivity_times_mean_free_path_along_worst_axis_1e-16_ohm_m2": 44.0}, "ground_state": {"method": "r²SCAN", "program": "dft", "energy_above_hull_meV_per_atom": 100, "magnetic_order": "none"}, "notes_on_the_results": {"notes": ["The plasma frequency is 2.80 eV at 8° from [10−1], 2.19 along b and 1.65 at 4° from [101], with a root mean square of 2.26. On their own k-mesh, these sums have 0.36 states per eV and atom at the Fermi level.", "The resistivity times λ is 19.6 × 10⁻¹⁶ Ω m² at 7° from [10−1], 26.4 along b and 44.0 at 5° from [101], with a harmonic mean of 26.8."]}, "run_times": {"this_property": ["r²SCAN single point with band energies, 8 runs (12 atoms, 288 k-points): from 6 s (bands at 144 k-points) to 86 s (bands at 1,443 k-points) on 16 vCPUs, summing to 3.1 min.", "BoltzTraP2, band interpolation and Boltzmann transport, 4 runs (12 atoms, 4 bands): from 2 s (144 irreducible k-points) to 40 s (2,886 irreducible k-points) on 4 vCPUs (AMD EPYC), summing to 51 s.", "Together these used 54 vCPU-minutes."]}}